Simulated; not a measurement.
{"formula": "MgNiIr2", "space_group": "C2/m", "property": "band gap", "method": {"name": "HSE06, without phonons or spin–orbit coupling", "program": "dft", "known_error": "In our tests HSE06 closed several narrow gaps, of up to 0.3 eV, and an optical one of 0.75 eV. A zero can also be false where the real crystal has a lower symmetry."}, "notes": ["The remaining notes are on the crystal's structure and ground state.", "r²SCAN can give a metal moments that are too large, or that the real one lacks, and can choose the wrong order."], "caution": "The crystal's structure or ground state is in some doubt; see the notes after the results.", "values": {"band_gap_eV": 0.0}, "structure": {"cell": {"a": 8.751, "b": 2.731, "c": 4.709, "beta": 100.98}, "sites": [["Mg", "2a", 0, 0, 0], ["Ni", "2d", 0, 0.5, 0.5], ["Ir", "4i", 0.2424, 0, 0.7354]], "relaxed_in": "r²SCAN", "starting_structure": "a calculated one from the Alexandria database"}, "ground_state": {"method": "r²SCAN", "program": "dft", "energy_above_hull_meV_per_atom": 108, "band_gap_eV": 0.0, "band_gap_with_spin_orbit_eV": 0.0, "magnetic_order": "ferromagnetic", "kind_of_order_is_decided_in_this_method": false}, "notes_on_the_results": {"notes": ["Neither spin has a gap at the Fermi level in HSE06.", "The remaining notes are on the crystal's structure and ground state.", "The magnetic order is undecided, since the lowest states are too close to rank with confidence."]}, "run_times": {"this_property": ["HSE06 single point with band energies (4 atoms, 270 k-points, bands at 14 k-points, spin-polarised): 22 s on 16 vCPUs (AMD EPYC).", "HSE06 single point (4 atoms, 270 k-points, spin-polarised): 21 s on 16 vCPUs (AMD EPYC).", "Together these used 11 vCPU-minutes."]}}